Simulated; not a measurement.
{"formula": "Ho6Co2Al", "space_group": "Immm", "property": "surface energy and work function", "of": {"face": "(1 0 1)", "terminations": ["Al, with Co at 0.76 Å beneath it as cut", "Co, with Ho at 0.17 Å beneath it as cut"]}, "method": {"name": "r²SCAN on a slab", "program": "our DFT code", "known_error": "In our r²SCAN tests on four faces of Fe and Ni, work functions were 0.25 to 1.0 eV too low, and Fe's mean surface energy matched measurement; other magnets' are untested."}, "notes": ["The surface stress is rough: in our test on one face of a metal, it went from 0.8 to 1.9 N/m with the mesh and the thickness.", "The moments are sizes, for each element's outermost atoms, however deep those lie. Each is within a sphere whose radius is about 0.4 of its atom's shortest bond, so a change in that bond at the face changes the value by that alone.", "The cut breaks 18.8 Ho–Ho (3.45 to 3.64 Å), 9.4 Ho–Al (3.19 to 3.63 Å), 6.3 Ho–Co (2.86 Å) and 1.6 Co–Co (2.22 Å) bonds per nm², for the two new faces together.", "The slab's two sides differ, so its energy and stress are their means, and any pair of numbers is in the order of the terminations.", "The slab is bare and stoichiometric. A learned potential (PET-OMat) chose its cut and starting positions, from which r²SCAN relaxed it, with its middle held. A reconstruction may have been missed, and no other thickness was tried.", "The remaining notes are on the crystal's structure and ground state.", "Ho is calculated as trivalent, with its 4f electrons held in the core, so their moment and levels are left out. Its PAW file is pslibrary's, regenerated with an added f projector that was set by agreement with VASP.", "r²SCAN puts the magnetic metals Cr, Fe and Co too low in energy beside many of their compounds, so one that has been made can seem unstable, most of all where that element is among its competing phases."], "caution": "Some of these results are doubtful; see the notes after them.", "structure": {"cell": {"a": 9.165, "b": 9.508, "c": 9.811}, "sites": [["Ho", "8l", 0, 0.3017, 0.2381], ["Ho", "8m", 0.1878, 0, 0.1743], ["Ho", "8n", 0.2827, 0.3186, 0], ["Co", "4g", 0, 0.1694, 0], ["Co", "4i", 0, 0, 0.3871], ["Al", "2b", 0, 0.5, 0.5], ["Al", "2d", 0.5, 0, 0.5]], "relaxed_in": "r²SCAN", "starting_structure": "a calculated one from the Open Quantum Materials Database", "slab": {"atoms": 72, "thickness_A": 13.4, "surface_cell": {"a": 9.51, "b": 13.43, "gamma": 90.0}}}, "values": {"mean_surface_energy_J_per_m2": 1.23, "work_function_eV": [3.95, 3.32], "mean_tensile_surface_stress_averaged_over_directions_N_per_m": 0.4, "outer_atoms_move_out_from_slab_middle_A": [{"Al": -0.34}, {"Co": -0.23}], "moment_within_spheres_of_topmost_atoms_μB": [{"Co": 1.12}, {"Co": 0.95}], "their_moment_within_spheres_in_the_crystal_μB": [{"Co": 0.71}, {"Co": 0.71}]}, "ground_state": {"method": "r²SCAN", "program": "our DFT code", "energy_above_hull_meV_per_atom": 7, "magnetic_order_without_4f_moments": "antiferromagnetic"}, "notes_on_the_results": {"notes": ["The slab was started in the crystal's magnetic order, and no other was tried, but the spins of some Co atoms near a face turned over.", "Another cut of this face gives 1.23 J/m².", "The remaining notes are on the crystal's structure and ground state.", "DFT often gives a metal weak moments, outside its 4f shells, that the real one lacks, so this one's may not be real."]}, "run_times": {"this_property": ["The learned potential PET-OMat, first guess at the structure, which DFT may not use (36 atoms): 10 s on 4 vCPUs (Intel Xeon).", "The learned potential PET-OMat, screening and relaxations of candidate slabs, 4 runs: from 73 s (at most 96 atoms, 1 face) to 5.2 min (at most 96 atoms, 7 faces) on 16 vCPUs (AMD EPYC), summing to 11 min.", "Our DFT code, r²SCAN relaxation in a fixed cell, 5 runs (72 atoms, spin-polarised, cell with vacuum): from 13 min (12 k-points, 5 steps) to 24 min (16 k-points, 9 steps) on 16 vCPUs (Intel Xeon), summing to 91 min.", "Our DFT code, r²SCAN single point, 8 runs (spin-polarised): from 5.3 min (36 atoms, 300 k-points) to 45 min (72 atoms, 24 k-points, cell with vacuum) on 16 vCPUs (Intel Xeon), summing to 2.9 h.", "Together these used 73 vCPU-hours.", "These runs were for 5 cuts of its faces together."]}}